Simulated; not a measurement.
{"formula": "YPdSb", "space_group": "F-43m", "property": "Mössbauer parameters", "of": {"nucleus": "121Sb"}, "method": {"name": "r²SCAN", "program": "dft", "known_error": "In our tests its isomer shifts missed 16 measured ones by 0.5 mm/s on average, and its quadrupole couplings missed 83 measured ones of various elements, three of them Sb's, by 10% in the median."}, "notes": ["The parameters are for atoms at rest. Velocities are for the γ ray of 37.13 keV.", "The isomer shift is against InSb, from the density at the nucleus by a straight line that is fitted to the measured shifts of 16 sites. In our tests that line put InSb itself at +0.47 mm/s, and not at zero. How well it ranks similar crystals hasn't been tested.", "The values leave out spin–orbit coupling."], "caution": "The crystal's structure or ground state is in some doubt; see the notes after the results.", "values": {"sites": {"Sb": {"isomer_shift_mm_per_s": 1.78, "quadrupole_coupling_mm_per_s": 0}}}, "structure": {"cell": {"a": 6.575}, "sites": [["Y", "4a", 0, 0, 0], ["Pd", "4c", 0.25, 0.25, 0.25], ["Sb", "4b", 0.5, 0.5, 0.5]], "relaxed_in": "r²SCAN", "starting_structure": "a calculated one from the Materials Project"}, "ground_state": {"method": "r²SCAN", "program": "dft", "energy_above_hull_meV_per_atom": 0, "magnetic_order": "none"}, "notes_on_the_results": {"notes": ["By Löwdin's projections, Sb's valence shell holds 1.53 s and 3.84 p electrons. These counts move charge from anions to cations, so they compare only between sites with like neighbours, and to about 0.03 electron. In a few test crystals an s electron was worth about −19 mm/s of shift, and a p electron +1.", "The remaining notes are on the crystal's structure and ground state.", "Without spin–orbit coupling, a narrow gap in r²SCAN of a compound of Sb, Te, Hg or Tl can be too wide as well as too narrow."]}, "run_times": {"this_property": ["r²SCAN single point with electric field gradients (3 atoms, 8×8×8 k-mesh): 4 s on 4 vCPUs (AMD EPYC).", "r²SCAN single point (3 atoms, 8×8×8 k-mesh): 4 s on 4 vCPUs (AMD EPYC).", "Together these used 32 vCPU-seconds."]}}